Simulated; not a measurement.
{"formula": "Ba2EuO4", "space_group": "I4/mmm", "property": "optical response and colour of a metal", "method": {"name": "r²SCAN", "program": "dft", "known_error": "In our tests on 21 metals, its reflectance near 633 nm missed the measured one by 4 percentage points in the median, but by 19 to 28 in copper, TiN and AuAl₂, and in an earlier test by 38 in VN."}, "notes": ["The spectrum is that of independent particles, without local fields or spin–orbit coupling. The free electrons' damping isn't calculated, but taken as 0.1 eV. The transitions between bands are smeared by 0.1 eV, and their lifetimes, which would smooth peaks and dips, are left out.", "A reflectance is a flat surface's at normal incidence, and the colour is that of its mirror reflection in daylight. They and ε are means over polarisations. The film is free-standing and has that mean ε, and the sunlight is AM1.5G. The sphere is far smaller than the wavelength, and a value for a range is a mean over photon energy.", "These are the figures of the magnetic order that is given, and can change much with that order. The plasma energy and colour can be far off if the moments are false. r²SCAN misplaces the f levels of Eu, so the transitions from or to them are unreliable.", "The lowest plasmon is taken as the first energy at which ε₁ rises through zero with an ε₂ under 2, or under 5 if that zero is sharp. The strongest peak of energy loss can lie far higher.", "The remaining notes are on the crystal's structure and ground state.", "r²SCAN puts Eu's filled 4f levels too high, which narrows the gap of a compound of divalent Eu or closes it, and its volume can be 5% too small. It also binds trivalent Eu too weakly, by about 0.6 eV for each Eu atom beyond its usual error, in our test against measurement.", "Without a U, r²SCAN can turn an insulating oxide or halide with moments into a metal.", "r²SCAN can choose the wrong magnetic order in a metal."], "caution": "Some of these results are doubtful; see the notes after them.", "structure": {"cell": {"a": 4.389, "c": 13.392}, "sites": [["Ba", "4e", 0, 0, 0.3548], ["Eu", "2a", 0, 0, 0], ["O", "4c", 0, 0.5, 0], ["O", "4e", 0, 0, 0.1658]], "relaxed_in": "r²SCAN", "starting_structure": "a calculated one from the Alexandria database"}, "values": {"unscreened_plasma_energy_of_free_electrons_eV": 1.87, "least_unscreened_plasma_energy_over_polarisations_eV": 0.02, "polarisation_of_plasmon_and_onset": "across c", "lowest_plasmon_eV": 0.97, "interband_onset_eV": null, "width_of_clear_window_above_plasmon_eV": 0.0, "reflectance_percent": {"450 nm": 30, "550 nm": 35, "633 nm": 20, "650 nm": 19}, "permittivity_at_633_nm": {"ε1": 6.7, "ε2": 2.0}, "interband_ε2": {"0.5 eV": 0.3, "0.75 eV": 0.72, "1 eV": 1.4, "1.25 eV": 1.5, "1.5 eV": 2.2, "2 eV": 2.0, "3 eV": 0.42, "5 eV": 0.38}, "colour_CIELAB": {"L*": 64, "a*": -20, "b*": 2, "C*": 21}, "sunlight_absorbed_by_an_opaque_piece_percent": 75, "daylight_through_a_10_nm_film_percent": 48, "width_of_hyperbolic_range_eV": 0.52, "absorption_of_a_small_sphere_in_water_um2_per_um3": {"400 to 700 nm": 21, "700 to 1350 nm": 5.8}, "mean_interband_ε2_from_800_to_2500_nm": 1.2}, "ground_state": {"method": "r²SCAN", "program": "dft", "energy_above_hull_meV_per_atom": 16, "magnetic_order": "ferromagnetic", "kind_of_order_is_decided_in_this_method": false}, "notes_on_the_results": {"notes": ["The free electrons' plasma energy is 1.87 eV (2.3 across c and 0.0 along c). The plasmon is given for light polarised across c, where the crystal conducts best. With the transitions between bands, the lowest plasmon lies at 0.97 eV, where that polarisation's ε₁ rises through zero and ε₂, with the free electrons' part, is 1.6. By axis, the lowest plasmons are: 0.97 eV across c and 3.10 eV along c.", "Up to 8 eV, the mean ε₂ of the transitions between bands has a local peak of 13 at 2.4 eV. For light polarised across c, the ε₂ of the transitions between bands is already over 1 at 0.3 eV, the lowest energy that is looked at, so no onset is given. But it falls under 1 higher up. Counting only energies below 5 eV, it stays there longest from 2.63 eV, and that stretch ends at 5.29 eV. It is over 1 at the plasmon, so no clear window, in which it would stay under 1, opens there.", "At 633 nm, by axis, ε is 3.7 + 2.3i across c and 13 + 1.3i along c. Depending on the polarisation, it reflects 14% across c and 32% along c, a contrast of 17 points by the unrounded values.", "Between 0.5 and 5 eV, a small sphere of it in water absorbs with its most prominent peak at 2.79 eV, where its cross-section for each volume is 148 μm² per μm³ and ε is −3.5 + 0.70i for the polarisation that absorbs most. The sphere's plasmon needs ε₁ near −3.5 and a small ε₂.", "From 0.3 eV, the lowest energy that is looked at, to 0.82 eV the crystal is hyperbolic: ε₁ is negative for one polarisation and positive for another, and in both larger in size than ε₂. The loss matters least at 0.52 eV, where ε is −14 + 4.0i across c and 7.7 + 0.09i along c. Its upper end is set by the negative ε₁, and just beyond it ε is −1.8 + 1.9i across c. The next widest such range is from 2.68 to 3.06 eV.", "Along the direction that has next to no free electrons, ε₁ is negative near 2.6 eV, just above a strong transition between bands. Local fields would move that resonance up, and its lifetime, which the smearing here gives no far tail, would weaken it. So a contrast, a colour or a hyperbolic range that rests on it is unreliable.", "The remaining notes are on the crystal's structure and ground state.", "Its Eu has a moment of about 6 μB, which marks it as trivalent, or nearly so. The real trivalent ion has no moment in its ground state, since its orbital moment, which is left out here, cancels its spin. r²SCAN also puts its one empty majority-spin 4f level at or just above the Fermi level, which closes any real gap or makes it far too narrow.", "The magnetic order is undecided, since the lowest states are too close to rank with confidence."]}, "run_times": {"this_property": ["r²SCAN single point with independent-particle optics (7 atoms, 784 k-points, 392-point k-mesh for the optics, 95 bands, k·p interpolation between the k-points, spin-polarised): 1.9 min on 4 vCPUs (Intel Xeon)."]}}